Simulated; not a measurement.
{"formula": "RbV2IO8", "space_group": "C2/m", "property": "relaxed structure and formation energy", "method": {"name": "r²SCAN", "program": "dft", "known_error": "On oxides and halides in our tests, it missed measured formation enthalpies by 0.07 eV per atom and volumes by 1% on average. Its competing phases and elements may have used any of our builds. Put on one zero, their energies agreed within 0.13 meV per atom in nine of ten, but about one magnetic run in fifty ended in another state."}, "notes": ["A learned potential took the relaxation's first steps, and DFT finished it. No distortion of lower symmetry was looked for, except any that an order of spins or orbitals brings, so the crystal may be unstable against one.", "The values with spin–orbit coupling rest on a further run, with no atom moved. All the others leave it out.", "The hull is built from a list of measured and predicted phases of these elements, in the same method. Most of those were relaxed by a learned potential and then loosely by DFT, which in a few left the potential's cell as it was.", "In our tests the cohesive energies of 22 transition metals missed by 0.4 eV per atom on average, and a compound carries its elements' errors in proportion.", "A label such as O1 counts that element's sites, in the structure's order.", "The formation energy is relative to bcc Rb, bcc V, solid I₂ and O₂ molecules.", "Our list of phases has no other structure of this formula, so none was compared.", "The gap in r²SCAN is typically 20 to 30% too narrow, by our tests."], "values": {"formation_energy_eV_per_atom": -1.798, "energy_above_hull_meV_per_atom": 78, "cohesive_energy_eV_per_atom": 4.64, "band_gap_eV": 1.83, "gap_is_direct": false, "least_direct_gap_eV": 2.21, "density_g_per_cm3": 3.51, "volume_Å3_per_atom": 17.44, "magnetic_order": "none", "formation_energy_with_spin_orbit_eV_per_atom": -1.79, "band_gap_with_spin_orbit_eV": 1.76, "least_direct_gap_with_spin_orbit_eV": 2.14, "dimensions_of_bonding": 3, "is_polar": false, "nearest_neighbours_Å": {"V–O": 1.61, "I–O": 2.05, "Rb–O": 2.98}, "neighbours": {"Rb": "10 O (4 at 2.98, 2 at 3.04 and 4 at 3.42 Å)", "V": "4 O (1 at 1.61, 1 at 1.74 and 2 at 1.77 Å) [VO₄ tetrahedron]", "I": "6 O (2 at 2.05 and 4 at 2.07 Å) [IO₆ octahedron, angles 87 to 93°]", "O1": "1 V at 1.74 Å and 1 I at 2.05 Å (V–O–I 144°)", "O2": "1 V at 1.61 Å and 3 Rb (1 at 3.04 and 2 at 3.42 Å)", "O3": "1 V at 1.77 Å, 1 I at 2.07 Å (V–O–I 134°) and 1 Rb at 2.98 Å"}, "shortest_distances_of_other_pairs_Å": {"Rb–V": 3.89}, "lowest_mixture_of_other_formulas": [{"formula": "RbV3O8", "space_group": "P2_1/m", "share_of_atoms": 0.5, "formation_energy_eV_per_atom": -2.53, "structure_is_from": "the Materials Project"}, {"formula": "RbVO2(IO3)2", "space_group": "P-1", "share_of_atoms": 0.5, "formation_energy_eV_per_atom": -1.223, "structure_is_from": "the Materials Project"}], "energy_above_that_mixture_meV_per_atom": 78}, "structure": {"cell": {"a": 8.886, "b": 5.744, "c": 8.228, "beta": 94.7}, "sites": [["Rb", "2a", 0, 0, 0], ["V", "4i", 0.376, 0, 0.7], ["I", "2c", 0, 0, 0.5], ["O", "4i", 0.2306, 0, 0.5455], ["O", "4i", 0.3141, 0, 0.8786], ["O", "8j", 0.0141, 0.2468, 0.3192]], "relaxed_in": "r²SCAN", "before_relaxation": {"source": "a calculated one from the Alexandria database", "space_group": "C2/m", "cell": {"a": 9.166, "b": 5.809, "c": 8.392, "beta": 93.27}, "sites": [["Rb", "2a", 0, 0, 0], ["V", "4i", 0.3683, 0, 0.6989], ["I", "2c", 0, 0, 0.5], ["O", "4i", 0.2237, 0, 0.5503], ["O", "4i", 0.3088, 0, 0.8803], ["O", "8j", 0.0227, 0.2455, 0.3221]]}}, "notes_on_the_results": {"notes": ["Through its 4 O, V shares corners with 3 I. Through its 6 O, I shares corners with 6 V. That count leaves out Rb.", "No moments survive from a start with parallel spins.", "The band gap is indirect, from Γ to the zone-boundary point k = (1, 0, 0). The least direct gap lies at the zone-boundary point k = (1, 0, −0.5). Here k is in the reciprocal axes of the conventional cell."]}, "run_times": {"relaxation_and_ground_state": ["The learned potential PET-OMat, first guess at the structure, which DFT may not use (12 atoms): 10 s on 4 vCPUs (AMD EPYC).", "r²SCAN single point, 3 runs (12 atoms): from 9 s (30 k-points) to 22 s (196 k-points) on 4 vCPUs (Intel Xeon), summing to 51 s.", "r²SCAN relaxation (12 atoms, 48 k-points, 6 steps): 9 s on 4 vCPUs (AMD EPYC).", "r²SCAN single point with band energies (12 atoms, 48 k-points, bands at 79 k-points): 9 s on 16 vCPUs (Intel Xeon).", "r²SCAN single point with band energies (12 atoms, 48 k-points, bands at 15 k-points): 7 s on 4 vCPUs (AMD EPYC).", "r²SCAN+SOC single point with band energies (12 atoms, 30 k-points, bands at 11 k-points): 8 s on 16 vCPUs (Intel Xeon).", "Together these used 9.7 vCPU-minutes."]}}